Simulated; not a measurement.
{"formula": "Li5MnCl8", "space_group": "Cmmm", "property": "orbital make-up of the electronic states", "method": {"name": "r²SCAN+U (U = 1.7 eV on Mn), with Löwdin's projections of the states", "program": "our DFT code", "known_error": "In our tests on eleven compounds of Cr to Ni, VASP's U, which acts on other orbitals than our DFT code's, gave the d states 1 to 9 points more of the valence edge, in one made the lowest empty state another band's, and moved the d states' centre up by up to 0.4 eV and the anion's p down by up to 0.6 in the five where those were compared, while another choice of orbitals often changes a share by 10 to 60% of itself."}, "notes": ["Our DFT code projects the states on free atoms' orbitals, made orthogonal by Löwdin's method, and our own script averages over energy, so counts and shares are approximate.", "A shell's centre is the mean energy of the middle 80% of its filled states, over all its element's atoms, and its marks are the means around their 10% and 90% points. Its count includes its share of the bonds, so a formally empty shell has one too.", "Energies are from the valence-band top, and states are counted down to −12 eV, or −17 for Cl 3p. A shell may have gaps between its marks, so its centre is a mean and needn't be a level. Weight in a distant band can pull a mark far out, and the centre too.", "The U lowers the filled states of the shell that it acts on and raises the empty ones, so these figures depend on its size.", "The shares of the highest filled and the lowest empty state are means over any states that are degenerate with them. Those within 0.3 eV can differ, since a flatter band nearby can outweigh that state.", "The rest of the states lies in shells that aren't named, such as most elements' outer s, or in no orbital, as between the atoms. Most metals' empty p shells aren't projected on, so their neighbours' counts and shares take in part of that weight.", "The remaining notes are on the crystal's structure and ground state.", "In our tests on five chlorides and bromides, the gap in r²SCAN with a U was up to 1.5 eV too narrow.", "r²SCAN+U can choose the wrong magnetic order, or give one to a crystal that really has none."], "caution": "The crystal's structure or ground state is in some doubt; see the notes after the results.", "structure": {"cell": {"a": 7.12, "b": 10.662, "c": 7.11}, "sites": [["Li", "2a", 0, 0, 0], ["Li", "8m", 0.25, 0.25, 0.2429], ["Mn", "2d", 0, 0, 0.5], ["Cl", "4i", 0, 0.243, 0], ["Cl", "4j", 0, 0.242, 0.5], ["Cl", "8o", 0.231, 0, 0.2685]], "relaxed_in": "r²SCAN+U (U = 1.7 eV on Mn)", "starting_structure": "a calculated one, made by putting other elements into a structure from the Materials Project or the Crystallography Open Database and relaxing it with the learned potential PET-OMat"}, "values": {"filled_shells": {"Mn 3d": {"electrons_per_atom": 5.1, "centre_eV": -3.72, "lower_mark_eV": -4.7, "upper_mark_eV": -1.5}, "Cl 3p": {"electrons_per_atom": 5.6, "centre_eV": -1.93, "lower_mark_eV": -3.5, "upper_mark_eV": -0.8}}, "shares_within_0.3_eV_of_the_valence_band_top_percent": {"Cl 3p": 75, "Mn 3d": 24, "the rest": 1}, "shares_within_0.3_eV_of_the_conduction_band_bottom_percent": {"Cl 3p": 59, "Mn 3d": 38, "the rest": 2}, "shares_of_the_highest_filled_state_percent": {"Cl 3p": 75, "Mn 3d": 23, "the rest": 1}, "shares_of_the_lowest_empty_state_percent": {"Cl 3p": 58, "Mn 3d": 39, "the rest": 3}}, "ground_state": {"method": "r²SCAN+U", "program": "our DFT code", "energy_above_hull_meV_per_atom": 4, "magnetic_order": "antiferromagnetic"}, "notes_on_the_results": {"notes": ["The remaining notes are on the crystal's structure and ground state.", "The electrons with a U may settle in several states, and this is the lowest that a search found in this cell."]}, "run_times": {"this_property": ["Our DFT code, r²SCAN+U single point with density of states (28 atoms, 5×5×5 k-mesh, 10×10×10 k-mesh for the density of states, spin-polarised): 95 s on 16 vCPUs (Intel Xeon)."]}}